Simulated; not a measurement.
{"formula": "CrNiRhPt", "space_group": "Pmmm", "property": "Bader charges", "method": {"name": "r²SCAN, with Bader's analysis of the density", "program": "our DFT code", "known_error": "In our tests on over 100 crystals, our DFT code's and VASP's mean charges of an element differed by 0.01 e in the median, and by about 0.3 e at most, in perchlorates, where our DFT code's match a calculation with all the electrons."}, "notes": ["A Bader charge is not an oxidation state: in a salt it's usually smaller, and in an alloy it also counts how the atoms share the space.", "Our own script averages the atoms' charges, and gives any maximum of the density on a bond between two like atoms of a non-metal or metalloid to those atoms.", "Electrons between the atoms, as in an electride, count as an atom's unless the density has a maximum there.", "The values leave out spin–orbit coupling.", "The remaining notes are on the crystal's structure and ground state.", "r²SCAN puts the magnetic metals Cr, Fe and Co too low in energy beside many of their compounds, so one that has been made can seem unstable, most of all where that element is among its competing phases.", "r²SCAN can give a metal moments that are too large, or that the real one lacks, and can choose the wrong order."], "values": {"mean_charges_e": {"Cr": 1.05, "Ni": 0.15, "Rh": -0.36, "Pt": -0.85}, "mean_basin_volumes_Å3": {"Cr": 9.5, "Ni": 10.8, "Rh": 15.2, "Pt": 17.6}}, "structure": {"cell": {"a": 3.627, "b": 3.794, "c": 3.855}, "sites": [["Cr", "1a", 0, 0, 0], ["Ni", "1g", 0, 0.5, 0.5], ["Rh", "1f", 0.5, 0.5, 0], ["Pt", "1d", 0.5, 0, 0.5]], "relaxed_in": "r²SCAN", "starting_structure": "a calculated one from the Alexandria database"}, "ground_state": {"method": "r²SCAN", "program": "our DFT code", "energy_above_hull_meV_per_atom": 41, "magnetic_order": "ferrimagnetic"}, "run_times": {"this_property": ["Our DFT code, r²SCAN single point with Bader charges (4 atoms, 3,744 k-points, spin-polarised): 49 s on 16 vCPUs (AMD EPYC)."]}}